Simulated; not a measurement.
{"material": "amorphous AlN", "defect": "Co in place of Al", "method": "These results are calculated by density functional theory, in the hybrid HSE06 unless a key names another functional. The film is modelled by 6 periodic cells, with no surface, which were chosen from 12 for a low energy and a wide gap. First the learned potential PET-MAD-S 1.6 quenched them from the melt at about 100 K/ps, with springs to keep hot anions from pairing. r²SCAN then aged each by keeping whichever of over 100 local disturbances lowered it, and r²SCAN+rVV10 relaxed it to zero stress. Plain r²SCAN then relaxed its atoms once more. Each site is a random Al atom of a cell. The film only relaxes about the defect, and isn't melted or annealed with it, so an impurity that was there during growth may be bonded otherwise. Our plane-wave PAW DFT code relaxed each charge at fixed volume and spin, first in r²SCAN (500 eV) from distorted starts and from the neighbouring charges' structures, and then in HSE06 (450 eV) from the best of those, at the k-point (¼, ¼, ¼), with Γ too for the band edges. Spin–orbit coupling and zero-point motion are left out. Charged cells have Kumagai and Oba's correction, and vertical levels that of Gake et al., both in our own code, with the film's dielectric constants from perturbation theory in r²SCAN, at Γ in one to three of its cells.", "known_error": "In our tests, mostly on vacancies, H and main-group guests in oxides and nitrides, a site's thermodynamic level in HSE06 moved by 0.05 eV in VASP at the same structures (root mean square), by 0.2 in a cell four times as large, and by 0.2 with 60% more starts, which moved a mean of six sites by 0.1. Most hardly moved, and a few by 1 eV or more. Those starts moved HSE06's vertical levels by 0.4 eV, and formation energies in both HSE06 and r²SCAN by 0.2, apart from two sites in Si₃N₄. Where we compared them, HSE06's gaps of such cells lay from about 1.5 eV under measured ones (SiO₂ and AlN) to about 1 over (Nb₂O₅), so whether a level near an edge is in a real film's gap isn't settled.", "check_against_measurements": "We found no measured level of an identified defect in an amorphous nitride. In HSE06, eleven vertical levels in amorphous oxides were 0.9 eV from measured absorption, photoemission and detrapping energies (root mean square), which misses our bar of 0.6, though an absorption also has the attraction that these leave out. The error in a change was 1.2 eV, against 2.1 for predicting none. HSE06's thermodynamic levels in two silicate glasses failed against redox potentials in melts: under 80% of pairs were in order, and changes were worse than predicting none. A melt compensates each charge and these cells don't, and the errors follow the defect's charge, by about 1 eV for each unit.", "definitions": "A level is the Fermi level at which two relaxed charges are equal in energy, whatever barrier lies between them. A vertical level keeps the atoms of its first charge, and has no attraction between electron and hole. Each method's edges are its own highest filled and lowest empty levels of the same cell with nothing added. They can be tail states, and they and the film's own traps can lie on the miscoordinated atoms that a fast quench leaves. U is the level at which a charge gains an electron less that at which it loses one. It is given only at sites where every carrier is on or beside the defect, and the spin on the Co changes in both steps with no bond between anions made or broken, so its mean needn't be the difference of the mean levels. A carrier counts as spread if under about half of it lies in a sphere of 15 atoms' volume. So small a cell can't hold a shallow, hydrogen-like state. A state with no unpaired electron is spin-restricted. Each method has its own state of each charge, which is the lowest that it found, except that one with a spread carrier has to be 0.7 eV lower to count, and one with a carrier trapped elsewhere 0.5 eV. Charges that weren't tried can be lower, as the film itself can trap further carriers. A bond is any contact within 0.45 Å of the covalent radii's sum that no third atom bridges at over 80°. Formation energies have the Fermi level at the method's own valence edge, and exchange atoms with fcc Co and fcc Al. They leave out what the glass itself gained, where undoing the defect shows a gain. If the Co held all the change, its formal valence would be the charge plus 3. An atom's spin or share is that in its Voronoi cell.", "charges_tried": ["+1", "0", "−1", "−2"], "site": "5 of 6", "place_angstrom": [3.83, 9.45, 5.52], "bonds_of_the_Al_that_was_there_in_r2scan": "N at 1.83, N at 1.86, N at 1.90, N at 1.95 Å", "the_host_cells_atoms_by_number_of_bonds_in_r2scan": {"Al": {"3": 2, "4": 50, "5": 2}, "N": {"3": 3, "4": 48, "5": 3}}, "structure_before_relaxing_made_from_the_r2scan_host": {"lattice_angstrom": [[10.479, -0.015, 0.032], [-0.015, 10.631, 0.062], [0.032, 0.062, 10.522]], "positions_angstrom": {"Al1": [3.15, 1.69, 5.89], "Al2": [1.75, 6.84, 5.74], "Al3": [10.29, 4.78, 3.6], "Al4": [6.52, 10.63, 10.24], "Al5": [8.08, 7.09, 2.48], "Al6": [2.25, 2.77, 8.8], "Al7": [0.48, 4.71, 6.62], "Al8": [5.97, 8.87, 3.47], "Al9": [9.98, 8.97, 7.02], "Al10": [8.47, 1.55, 9.95], "Al11": [2.97, 8.74, 2.9], "Al12": [4.85, 1.46, 7.86], "Al13": [4.55, 6.6, 1.9], "Al14": [8.0, 0.51, 7.07], "Al15": [7.97, 5.59, 5.41], "Al16": [8.32, 9.63, 1.28], "Al17": [0.63, 9.84, 2.33], "Al18": [9.01, 6.24, 8.34], "Al19": [2.17, 10.35, 8.19], "Al20": [5.87, 0.84, 5.16], "Al21": [10.29, 8.22, 10.36], "Al22": [2.81, 4.69, 3.76], "Al23": [1.4, 5.69, 9.27], "Al24": [7.61, 2.98, 6.95], "Al25": [4.69, 9.55, 8.3], "Al26": [9.5, 5.53, 0.59], "Al27": [3.67, 4.59, 6.86], "Al28": [9.61, 3.19, 1.52], "Al29": [6.46, 1.45, 2.33], "Al30": [1.29, 6.65, 1.68], "Al31": [5.45, 3.51, 4.5], "Al32": [6.77, 8.62, 6.18], "Al33": [7.8, 8.93, 8.92], "Al34": [0.27, 1.67, 6.6], "Al35": [8.44, 10.18, 4.32], "Al36": [1.11, 10.14, 5.19], "Al37": [10.3, 7.6, 4.13], "Al38": [8.29, 2.49, 4.54], "Al39": [2.15, 4.25, 1.29], "Al40": [4.29, 5.2, 9.83], "Al41": [3.2, 1.28, 3.08], "Al42": [3.3, 7.14, 7.7], "Al43": [6.4, 7.1, 0.09], "Al44": [0.46, 1.57, 3.57], "Al45": [6.67, 4.56, 1.71], "Al46": [0.76, 0.87, 0.32], "Al47": [4.6, 3.0, 1.59], "Al48": [9.87, 3.48, 9.01], "Al49": [4.78, 6.69, 4.98], "Al50": [6.12, 6.61, 7.74], "Al51": [3.08, 8.1, 10.41], "Al52": [7.17, 4.3, 9.81], "Al53": [3.65, 0.27, 0.32], "N54": [0.52, 8.19, 5.66], "N55": [8.35, 9.56, 6.15], "N56": [5.46, 4.02, 0.19], "N57": [6.38, 1.46, 6.85], "N58": [1.44, 0.96, 2.08], "N59": [7.03, 8.83, 0.12], "N60": [2.55, 4.32, 9.96], "N61": [4.51, 6.86, 0.05], "N62": [4.45, 1.88, 4.63], "N63": [1.21, 5.18, 4.79], "N64": [0.7, 3.12, 7.72], "N65": [4.61, 1.12, 1.71], "N66": [10.1, 2.3, 10.51], "N67": [3.46, 7.63, 5.92], "N68": [1.12, 8.05, 2.85], "N69": [10.17, 9.85, 0.72], "N70": [7.52, 0.82, 0.94], "N71": [9.23, 7.23, 1.07], "N72": [8.23, 4.23, 0.87], "N73": [10.2, 10.42, 3.93], "N74": [2.76, 10.07, 4.18], "N75": [8.03, 3.07, 8.78], "N76": [2.99, 3.21, 2.56], "N77": [7.16, 3.85, 5.32], "N78": [7.3, 1.01, 3.95], "N79": [6.04, 3.28, 2.76], "N80": [4.96, 0.36, 9.4], "N81": [1.91, 5.82, 7.39], "N82": [6.17, 8.52, 7.93], "N83": [3.09, 8.7, 8.66], "N84": [1.46, 1.66, 5.15], "N85": [6.47, 6.35, 1.88], "N86": [8.98, 1.88, 6.21], "N87": [9.02, 6.21, 3.88], "N88": [6.53, 6.78, 5.82], "N89": [3.71, 0.08, 6.93], "N90": [3.1, 9.31, 1.16], "N91": [3.58, 2.82, 7.44], "N92": [2.9, 5.79, 2.19], "N93": [2.22, 0.99, 9.6], "N94": [9.24, 5.37, 6.74], "N95": [5.63, 9.62, 5.1], "N96": [1.43, 7.2, 10.4], "N97": [7.24, 6.08, 9.14], "N98": [9.44, 8.08, 8.59], "N99": [7.76, 8.91, 3.01], "N100": [4.2, 4.88, 5.02], "N101": [8.02, 0.14, 8.86], "N102": [0.66, 10.47, 7.12], "N103": [4.56, 7.74, 3.34], "N104": [0.38, 4.84, 1.72], "N105": [4.53, 5.74, 8.02], "N106": [10.12, 5.24, 9.42], "N107": [9.69, 2.97, 3.39], "Co108": [3.83, 9.45, 5.52]}}, "gap_in_hse06_ev": 3.39, "gap_in_r2scan_ev": 2.66, "levels": [{"charges": "+1/0", "above_valence_edge_in_hse06_ev": 0.13, "below_conduction_edge_in_hse06_ev": 3.26, "above_valence_edge_in_r2scan_ev": 0.04}, {"charges": "0/−1", "above_valence_edge_in_hse06_ev": 1.28, "below_conduction_edge_in_hse06_ev": 2.11, "above_valence_edge_in_r2scan_ev": 1.07}, {"charges": "−1/−2", "above_valence_edge_in_hse06_ev": 3.3, "below_conduction_edge_in_hse06_ev": 0.09, "above_valence_edge_in_r2scan_ev": 3.14, "notes_on_hse06": ["Here a carrier lies mainly on the film's atoms beyond the defect's first neighbours at charge −2, in a trap that the film has anyway or that the defect made."]}], "vertical_levels": [{"from_charge": "+1", "to_charge": "0", "above_valence_edge_in_hse06_ev": 0.99, "below_conduction_edge_in_hse06_ev": 2.4}, {"from_charge": "0", "to_charge": "−1", "above_valence_edge_in_hse06_ev": 2.02, "below_conduction_edge_in_hse06_ev": 1.37}, {"from_charge": "−1", "to_charge": "0", "above_valence_edge_in_hse06_ev": 0.3, "below_conduction_edge_in_hse06_ev": 3.09}], "u_by_charge_in_hse06_ev": {"0": 1.15}, "states_in_hse06": [{"charge": "+1", "unpaired_electrons": 3, "carriers": "on or beside the defect", "lowest_of_the_charges_tried_at_fermi_levels": "below 0.13 eV", "formation_energy_in_r2scan_ev": 4.37, "correction_included_in_hse06_ev": 0.24, "bonds_of_the_added_Co": "N at 1.73, N at 1.90, N at 1.90, N at 1.99 Å", "atoms_with_most_spin": [{"atom": "Co108", "spin": 2.57}, {"atom": "N95", "spin": 0.17, "from_the_added_atom_angstrom": 1.9, "bonds": "Al at 1.83, Al at 1.85, Al at 1.87, Co at 1.90 Å"}, {"atom": "N89", "spin": 0.14, "from_the_added_atom_angstrom": 2.0, "bonds": "Al at 1.96, Al at 1.98, Co at 1.99, Al at 2.00, Al at 2.02 Å"}], "other_minima": [{"uncorrected_energy_over_this_in_hse06_ev": 0.12, "unpaired_electrons": 5}, {"uncorrected_energy_over_this_in_hse06_ev": 0.18, "unpaired_electrons": 1}], "unpaired_electrons_tried_in_either_method": [1, 3, 5], "starts": {"HSE06": 3, "r²SCAN": 18}, "largest_force_ev_per_angstrom": 0.012, "relaxed_positions_of_atoms_that_moved_over_0.15_angstrom": {"Al41": [3.24, 1.51, 2.98], "N74": [2.66, 9.81, 4.36]}}, {"charge": "0", "unpaired_electrons": 4, "carriers": "on or beside the defect", "lowest_of_the_charges_tried_at_fermi_levels": "above 0.13 eV and below 1.28 eV", "formation_energy_in_r2scan_ev": 4.42, "bonds_of_the_added_Co": "N at 1.82, N at 1.93, N at 1.94, N at 2.06 Å", "atoms_with_most_spin": [{"atom": "Co108", "spin": 2.97}, {"atom": "N74", "spin": 0.36, "from_the_added_atom_angstrom": 1.8, "bonds": "Co at 1.82, Al at 1.89, Al at 1.95, Al at 2.17 Å"}, {"atom": "N67", "spin": 0.15, "from_the_added_atom_angstrom": 1.9, "bonds": "Al at 1.84, Al at 1.86, Al at 1.88, Co at 1.93 Å"}, {"atom": "N95", "spin": 0.15, "from_the_added_atom_angstrom": 1.9, "bonds": "Al at 1.82, Al at 1.84, Al at 1.86, Co at 1.94 Å"}], "other_minima": [{"uncorrected_energy_over_this_in_hse06_ev": 0.32, "unpaired_electrons": 2}], "unpaired_electrons_tried_in_either_method": [0, 2, 4], "starts": {"HSE06": 2, "r²SCAN": 13}, "largest_force_ev_per_angstrom": 0.034}, {"charge": "−1", "unpaired_electrons": 3, "carriers": "on or beside the defect", "lowest_of_the_charges_tried_at_fermi_levels": "above 1.28 eV and below 3.30 eV", "formation_energy_in_r2scan_ev": 5.48, "correction_included_in_hse06_ev": 0.12, "bonds_of_the_added_Co": "N at 1.97, N at 1.98, N at 1.99, N at 2.08 Å", "atoms_with_most_spin": [{"atom": "Co108", "spin": 2.6}], "unpaired_electrons_tried_in_either_method": [1, 3], "starts": {"HSE06": 1, "r²SCAN": 11}, "largest_force_ev_per_angstrom": 0.024, "relaxed_positions_of_atoms_that_moved_over_0.15_angstrom": {"N74": [2.69, 10.14, 4.05]}}, {"charge": "−2", "unpaired_electrons": 2, "carriers": "some trapped elsewhere in the film", "lowest_of_the_charges_tried_at_fermi_levels": "above 3.30 eV", "formation_energy_in_r2scan_ev": 8.62, "correction_included_in_hse06_ev": 0.53, "bonds_of_the_added_Co": "N at 1.96, N at 1.98, N at 2.00, N at 2.10 Å", "atoms_with_most_spin": [{"atom": "Co108", "spin": 2.59}, {"atom": "Al8", "spin": -0.46, "from_the_added_atom_angstrom": 3.0, "bonds": "N at 1.85, N at 1.89, N at 1.97 Å"}, {"atom": "Al29", "spin": -0.11, "from_the_added_atom_angstrom": 4.7, "bonds": "N at 1.88, N at 1.90, N at 1.98, N at 1.99 Å"}], "other_minima": [{"uncorrected_energy_over_this_in_hse06_ev": 0.01, "unpaired_electrons": 4}, {"uncorrected_energy_over_this_in_hse06_ev": 0.55, "unpaired_electrons": 2, "carriers": "on or beside the defect"}], "unpaired_electrons_tried_in_either_method": [0, 2, 4], "starts": {"HSE06": 3, "r²SCAN": 15}, "largest_force_ev_per_angstrom": 0.029, "relaxed_positions_of_atoms_that_moved_over_0.15_angstrom": {"Al8": [5.96, 9.09, 3.33], "Al29": [6.36, 1.31, 2.35], "Al37": [10.19, 7.75, 4.06], "N74": [2.68, 10.16, 4.02], "N99": [7.89, 8.87, 3.06]}}]}